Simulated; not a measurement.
{"formula": "YPt3", "space_group": "Pm-3m", "property": "relaxed structure and ground state", "method": {"name": "SCAN", "program": "VASP 6.6.1", "in_general": "The crystal is relaxed with density functional theory in VASP, a plane-wave PAW code, using SCAN, a meta-GGA functional, with spin. DFT starts from a learned potential's guess (PET-MAD or PET-OMat) where that lies near the starting structure, and from the starting structure too where the guess goes far. A few collinear magnetic orders are tried wherever a moment survives, and the relaxation keeps the starting symmetry unless such an order lowers it. All this is at 0 K, for perfectly ordered crystals, without zero-point energy, spin–orbit coupling, a Hubbard U or long-range dispersion forces. VASP gives the energies, forces and stresses, and our own optimiser moves the atoms and the cell, with the stress corrected for the finite cutoff."}, "values": {"volume_Å3_per_atom": 16.78, "density_g_per_cm3": 16.68, "formation_energy_eV_per_atom": -1.123, "band_gap_eV": 0.0, "magnetic_order": "none"}, "structure": {"cell": {"a": 4.064}, "sites": [["Y", "1a", 0, 0, 0], ["Pt", "3c", 0, 0.5, 0.5]], "relaxed_in": "SCAN", "starting_structure": "a measured one from the Crystallography Open Database", "before_relaxation": {"space_group": "Pm-3m", "cell": {"a": 4.069}, "sites": [["Y", "1a", 0, 0, 0], ["Pt", "3c", 0, 0.5, 0.5]]}}, "measured": ["Measured at an unlisted temperature: a = 4.069 Å (Erdmann and Keller, Journal of Solid State Chemistry 7, 40, 1973; COD 1537937). The relaxed volume is 0.4% smaller."], "notes_on_the_results": {"notes": ["Relaxed YPt₃: space group Pm-3m, 4 atoms in the primitive cell, 16.78 Å³ per atom, 16.68 g/cm³", "Neighbours: Y has 12 Pt at 2.87 Å [cuboctahedron]. Pt has 4 Y at 2.87 Å and 8 Pt at 2.87 Å [cuboctahedron].", "Formation energy: −1.123 eV per atom, from hcp Y (space group P6_3/mmc, ferromagnetic in SCAN, unlike the real metal) and fcc Pt (space group Fm-3m, ferromagnetic in SCAN, unlike the real metal).", "Magnetism: no moments. No lower state came from starting with parallel spins.", "Band gap (SCAN): none, so it is a metal. The density of states at the Fermi level, averaged over about 0.1 eV, is 0.71 per eV per atom."]}, "run_times": {"this_calculation": ["VASP, SCAN single point, 3 runs (4 atoms, light settings): from 20 s (500 k-points) to 63 s (500 k-points, spin-polarised) on 4 vCPUs (AMD EPYC), summing to 1.8 min.", "The learned potential PET-OMat, finite-difference Hessian to precondition DFT's relaxation, 2 runs (4 atoms): 9 to 11 s each on 4 vCPUs (AMD EPYC).", "VASP, SCAN relaxation (4 atoms, 250 k-points, 3 steps): 91 s on 4 vCPUs (AMD EPYC).", "VASP, SCAN relaxation (4 atoms, 13×13×13 k-mesh, 3 steps): 1.9 min on 16 vCPUs (AMD EPYC).", "VASP, SCAN single point with band energies (4 atoms, 686 k-points, bands at 78 k-points): 82 s on 4 vCPUs (AMD EPYC).", "Together these used 51 vCPU-minutes."]}}